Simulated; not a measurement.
{"formula": "KSr2UO5", "space_group": "Immm", "property": "band gap", "method": {"name": "HSE06, without phonons or spin–orbit coupling", "program": "dft", "known_error": "We have no test on such magnets, and in our tests on four magnetic dioxides of actinides HSE06 missed the measured gap by 0.3 eV on average."}, "notes": ["Whether the gap is direct is judged in the zone of the magnetic cell, which is twice as large as the crystal's primitive cell and folds its bands.", "Spin–orbit coupling, which is left out, splits a partly filled f shell, and may change this gap markedly.", "The remaining notes are on the crystal's structure and ground state.", "The ground state's moments on uranium are the spins alone, without the orbital moments that spin–orbit coupling brings. The real moments on uranium, and their order, may be quite different, or they may vanish.", "r²SCAN+U can choose the wrong magnetic order, or give one to a crystal that really has none."], "structure": {"cell": {"a": 4.328, "b": 6.288, "c": 11.848}, "sites": [["K", "2a", 0, 0, 0], ["Sr", "4j", 0.5, 0, 0.2774], ["U", "2c", 0.5, 0.5, 0], ["O", "2d", 0.5, 0, 0.5], ["O", "8l", 0, 0.2239, 0.3638]], "relaxed_in": "r²SCAN+U (U = 1 eV on uranium)", "starting_structure": "a calculated one from the Alexandria database"}, "values": {"band_gap_eV": 3.61, "gap_type": "direct", "least_direct_gap_eV": 3.61, "band_gap_with_spin_orbit_eV": null, "sizes_of_the_largest_moments_within_atomic_spheres_μB": {"U": 0.88}}, "ground_state": {"method": "r²SCAN+U", "program": "dft", "energy_above_hull_meV_per_atom": 50, "band_gap_eV": 2.56, "band_gap_with_spin_orbit_eV": 2.25, "magnetic_order": "antiferromagnetic"}, "notes_on_the_results": {"notes": ["HSE06 with spin–orbit coupling isn't set up here for magnets. The change that the coupling makes in r²SCAN+U would leave a gap of 3.29 eV, but what it does to this partly filled shell there needn't hold in HSE06."]}, "run_times": {"this_property": ["HSE06 single point with band energies, 2 runs (18 atoms, 30 k-points, bands at 4 k-points, spin-polarised): 3.8 to 5.0 min each on 16 vCPUs (Intel Xeon).", "PBEsol+U single point, 2 runs (18 atoms, 12 k-points, spin-polarised): 14 to 17 s each on 4 vCPUs (Intel Xeon).", "PBEsol+U search for the lowest filling of the orbitals (18 atoms, 12 k-points, spin-polarised, light settings): 14 s on 4 vCPUs (Intel Xeon).", "Together these used 2.4 vCPU-hours."]}}